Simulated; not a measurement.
{"formula": "Cs3Sb2I9", "space_group": "P-3m1", "property": "band gap under pressure", "method": {"name": "r²SCAN+rVV10, from cells of slightly less and more volume with the shape and atoms relaxed, at 0 K", "program": "dft", "known_error": "In our tests of r²SCAN on nine mostly stiff crystals without moments, the gap's dE/d ln V was on average 1.0 eV from the measured one and its dE/dP 7 meV per GPa, though a soft crystal's error per GPa can be many times that."}, "notes": ["The slopes leave out spin–orbit coupling, which can change them.", "The remaining notes are on the crystal's structure and ground state.", "The gap of a halide in r²SCAN+rVV10 is typically 25 to 35% too narrow, by our tests.", "With spin–orbit coupling a gap in r²SCAN+rVV10 is usually too narrow, so it needn't be nearer the real one than the gap without."], "structure": {"cell": {"a": 8.39, "c": 10.364}, "sites": [["Cs", "1a", 0, 0, 0], ["Cs", "2d", "1/3", "2/3", 0.3294], ["Sb", "2d", "1/3", "2/3", 0.8105], ["I", "3e", 0.5, 0, 0], ["I", "6i", 0.1656, 0.8344, 0.6614]], "relaxed_in": "r²SCAN+rVV10", "starting_structure": "a measured one from the Crystallography Open Database"}, "values": {"gap_slope_with_pressure_meV_per_GPa": -162, "gap_slope_with_log_volume_eV": 2.31, "least_direct_gap_slope_with_log_volume_eV": 1.83, "hydrostatic_bulk_modulus_GPa": 14.3}, "ground_state": {"method": "r²SCAN+rVV10", "program": "dft", "energy_above_hull_meV_per_atom": 0, "band_gap_eV": 1.53, "band_gap_with_spin_orbit_eV": 1.4, "magnetic_order": "none"}, "notes_on_the_results": {"notes": ["With 2% less and more volume (steps of 0.02 in ln V), and the shape and atoms relaxed, the pressure changes by +0.30 and −0.27 GPa, which is a bulk modulus of 14.3 GPa. Each 1% of volume changes a by 0.35% and c by 0.29%.", "The r²SCAN+rVV10 gap changes by −46 meV when squeezed and by +46 meV when stretched, so dE/d ln V is 2.31 eV and dE/dP is −161.6 meV per GPa.", "The least direct gap changes by −36 meV when squeezed and by +37 meV when stretched, so its dE/d ln V is 1.83 eV and its dE/dP is −127.7 meV per GPa."]}, "run_times": {"this_property": ["r²SCAN+rVV10 relaxation in a fixed cell, 5 runs (14 atoms, 100 k-points): from 10 s (1 step) to 28 s (4 steps) on 16 vCPUs (AMD EPYC), summing to 1.9 min.", "r²SCAN+rVV10 single point with band energies, 3 runs (14 atoms, 18 k-points, bands at 16 k-points): 10 s each on 16 vCPUs (AMD EPYC), summing to 30 s.", "Together these used 39 vCPU-minutes."]}}